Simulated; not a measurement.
{"formula": "Ca2YScSe4", "space_group": "P2/m", "property": "relaxed structure and formation energy", "method": {"name": "r²SCAN", "program": "dft", "known_error": "On compounds other than oxides and halides in our tests, it missed measured formation enthalpies by 0.06 eV per atom and volumes by 1.6% on average. Its competing phases and elements may have used any of our builds. Put on one zero, their energies agreed within 0.13 meV per atom in nine of ten, but about one magnetic run in fifty ended in another state."}, "notes": ["A learned potential took the relaxation's first steps, and DFT finished it. No distortion of lower symmetry was looked for, except any that an order of spins or orbitals brings, so the crystal may be unstable against one.", "The hull is built from a list of measured and predicted phases of these elements, in the same method. Most of those were relaxed by a learned potential and then loosely by DFT, which in a few left the potential's cell as it was.", "In our tests the cohesive energies of 22 transition metals missed by 0.4 eV per atom on average, and a compound carries its elements' errors in proportion.", "The states at the Fermi level are averaged over about 0.1 eV.", "A label such as Ca1 counts that element's sites, in the structure's order.", "Through its 6 Se, Ca1 shares edges with 6 Ca, 4 Y and 2 Sc, and corners with 6 Sc. Through its 6 Se, Ca2 shares edges with 6 Ca, 2 Y and 4 Sc, and corners with 6 Y. Through its 6 Se, Y shares edges with 6 Ca, 2 Y and 4 Sc, and corners with 6 Ca. Through its 6 Se, Sc shares edges with 6 Ca, 4 Y and 2 Sc, and corners with 6 Ca.", "Our list of phases has no other structure of this formula, so none was compared."], "values": {"formation_energy_eV_per_atom": -2.085, "energy_above_hull_meV_per_atom": 40, "cohesive_energy_eV_per_atom": 4.89, "band_gap_eV": 0.0, "states_at_fermi_level_per_eV_per_atom": 0.44, "unenhanced_sommerfeld_coefficient_mJ_per_K2_per_mol_of_atoms": 1.03, "density_g_per_cm3": 4.61, "volume_Å3_per_atom": 23.84, "magnetic_order": "none", "dimensions_of_bonding": 3, "is_polar": false, "nearest_neighbours_Å": {"Sc–Se": 2.81, "Y–Se": 2.87, "Ca–Se": 2.89}, "neighbours": {"Ca1": "6 Se at 2.95 Å [CaSe₆ octahedron, angles 87 to 93°]", "Ca2": "6 Se at 2.89 Å [CaSe₆ octahedron, angles 86 to 94°]", "Y": "6 Se at 2.87 Å [YSe₆ octahedron]", "Sc": "6 Se at 2.81 Å [ScSe₆ octahedron]", "Se1": "1 Sc at 2.81 Å, 2 Y at 2.87 Å and 3 Ca (2 at 2.89 and 1 at 2.95 Å)", "Se2": "2 Sc at 2.81 Å, 1 Y at 2.87 Å and 3 Ca (1 at 2.89 and 2 at 2.95 Å)"}, "lowest_mixture_of_other_formulas": [{"formula": "CaSe", "space_group": "Fm-3m", "share_of_atoms": 0.375, "formation_energy_eV_per_atom": -2.324, "structure_is_from": "the Materials Project"}, {"formula": "CaY2Se3", "space_group": "P-3m1", "share_of_atoms": 0.375, "formation_energy_eV_per_atom": -2.117, "structure_is_from": "OQMD"}, {"formula": "ScSe", "space_group": "P6_3/mmc", "share_of_atoms": 0.25, "formation_energy_eV_per_atom": -1.836, "structure_is_by_analogy": true}], "energy_above_that_mixture_meV_per_atom": 40}, "structure": {"cell": {"a": 7.002, "b": 4.048, "c": 7.122, "beta": 109.18}, "sites": [["Ca", "1a", 0, 0, 0], ["Ca", "1e", 0.5, 0.5, 0], ["Y", "1f", 0, 0.5, 0.5], ["Sc", "1g", 0.5, 0, 0.5], ["Se", "2m", 0.2542, 0, 0.742], ["Se", "2n", 0.261, 0.5, 0.263]], "relaxed_in": "r²SCAN", "before_relaxation": {"source": "a calculated one from the Alexandria database", "space_group": "P2/m", "cell": {"a": 7.023, "b": 4.062, "c": 7.162, "beta": 109.16}, "sites": [["Ca", "1a", 0, 0, 0], ["Ca", "1e", 0.5, 0.5, 0], ["Y", "1f", 0, 0.5, 0.5], ["Sc", "1g", 0.5, 0, 0.5], ["Se", "2m", 0.2546, 0, 0.742], ["Se", "2n", 0.2614, 0.5, 0.2633]]}}, "notes_on_the_results": {"notes": ["The formation energy is relative to fcc Ca, hcp Y (ferromagnetic in r²SCAN, unlike the real metal; the moments lower that metal by about 40 meV per Y atom), hcp Sc (ferromagnetic in r²SCAN, unlike the real metal; the moments lower that metal by about 40 meV per Sc atom) and trigonal Se.", "The ScSe in the mixture lies 33 meV per atom below a measured form, which is in space group Fm-3m (COD 1537916).", "No lower state came from starting with parallel or opposed spins. The first, coarse run had moments, which died in the relaxation."]}, "run_times": {"relaxation_and_ground_state": ["The learned potential PET-MAD, first guess at the structure, which DFT may not use (8 atoms): 13 s on 4 vCPUs (AMD EPYC).", "r²SCAN single point, 9 runs (8 atoms): from 12 s (168 k-points, light settings) to 23 s (168 k-points, spin-polarised, light settings) on 4 vCPUs (AMD EPYC), summing to 2.4 min.", "r²SCAN single point, 5 runs: from 9 s (8 atoms, 432 k-points) to 21 s (16 atoms, 100 k-points, spin-polarised, light settings) on 16 vCPUs (AMD EPYC), summing to 78 s.", "r²SCAN relaxation, 2 runs (8 atoms, 224 k-points, spin-polarised, 4 steps): 18 to 20 s each on 16 vCPUs (AMD EPYC).", "r²SCAN single point with band energies (8 atoms, 240 k-points, bands at 324 k-points): 14 s on 16 vCPUs (AMD EPYC).", "Together these used 45 vCPU-minutes."]}}